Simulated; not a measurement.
{"formula": "ZnGa2S4", "space_group": "P-42m", "property": "effective masses", "method": {"name": "r²SCAN without spin–orbit coupling or phonons, as the bare bands' conductivity masses, averaged over each edge's carriers at 300 K", "program": "The DFT code and BoltzTraP2 26.3.1", "known_error": "In our tests against HSE06 with spin–orbit coupling, r²SCAN's mean masses were 8% off for the electrons of 12 semiconductors and 13% off for the holes of nine, which were mostly too light."}, "notes": ["A carrier's mass is the harmonic mean over directions.", "The distance to the next band is the least at one k-point, among the states within 0.1 eV of the edge.", "Spin–orbit coupling splits a degenerate valence top, and can make the holes' density-of-states mass lighter.", "The remaining notes are on the crystal's structure and ground state.", "A real form can lie above another if it is made at high pressure or temperature. DFT can also misrank two forms, as r²SCAN puts rutile above anatase, and hcp Co above bcc.", "The gap in r²SCAN is typically 20 to 30% too narrow, by our tests."], "caution": "The crystal's structure or ground state is in some doubt; see the notes after the results.", "structure": {"cell": {"a": 5.191, "c": 5.387}, "sites": [["Zn", "1a", 0, 0, 0], ["Ga", "2f", 0.5, 0, 0.5], ["S", "4n", 0.2621, 0.2621, 0.2453]], "relaxed_in": "r²SCAN", "starting_structure": "a calculated one from the Materials Project"}, "values": {"electron_mass_mₑ": 0.25, "electron_masses_by_direction_mₑ": {"in the ab plane": 0.24, "along c": 0.27}, "electron_density_of_states_mass_mₑ": 0.24, "effective_density_of_conduction_states_at_300_K_per_cm3": 2.9e+18, "conduction_bottom_at": "Γ", "distance_to_the_next_conduction_band_eV": 0.61, "hole_mass_mₑ": 0.88, "hole_masses_by_direction_mₑ": {"in the ab plane": 0.77, "along c": 1.3}, "hole_density_of_states_mass_mₑ": 3.5, "effective_density_of_valence_states_at_300_K_per_cm3": 1.7e+20, "valence_top_at": "Γ", "distance_to_the_next_valence_band_eV": 0.0}, "ground_state": {"method": "r²SCAN", "program": "dft", "energy_above_hull_meV_per_atom": 9, "magnetic_order": "none"}, "notes_on_the_results": {"notes": ["Two bands meet at the valence top.", "The remaining notes are on the crystal's structure and ground state.", "The crystal lies 9 meV per atom above another structure of this formula, one from the Materials Project in space group I-4."]}, "run_times": {"this_property": ["r²SCAN single point with band energies, 4 runs (7 atoms, 54 k-points): from 6 s (bands at 1 k-point) to 26 s (bands at 214 k-points) on 4 vCPUs (AMD EPYC), summing to 57 s.", "r²SCAN single point with band energies, 3 runs (7 atoms, 54 k-points): from 6 s to 9 s (both of those: bands at 320 k-points) on 16 vCPUs (AMD EPYC), summing to 24 s.", "BoltzTraP2, band interpolation and Boltzmann transport (7 atoms, 5 bands, 643 irreducible k-points): 29 s on 4 vCPUs (AMD EPYC).", "Together these used 12 vCPU-minutes."]}}